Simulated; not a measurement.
{"material": "amorphous Si₅₁N₃₆H₁₃ at 2.370 g/cm³", "family": "covalent amorphous films", "design": {"base": "Si", "second": "N", "second_percent": 36, "third": "H", "third_percent": 13, "fourth": null, "fourth_percent": 0, "packing": 89}, "nominal_atomic_percent": {"H": 13.0, "N": 36.0, "Si": 51.0}, "method": "One cell of this glass, which learned potentials quenched from the melt and DFT then relaxed. One cell's values scatter about the glass's. Springs hindered gas molecules from forming while it was hot, and where there is Si they also hinder any O from bonding to C or H. The density is an input. So fast a quench leaves far more dangling bonds than a real film has, and the composition may really crystallise or unmix. VASP then calculated the cells in r²SCAN+rVV10 at one k-point, without spin. A cell counts as relaxed if no force is over 0.15 eV/Å. A learned potential proposes how the ions follow a strain or a field, and directions in which it slides are pinned. That can leave one cell's modulus a fifth too high. The moduli are Voigt's averages, an upper bound. Neighbours are counted within 0.4 Å of the sum of their covalent radii but not across four-membered rings, and their means are over the atoms other than hydrogen. The mean bond length averages each kind of bond's median, and leaves out bonds to hydrogen. The formation energy is from the elements' crystals and molecules, whose runs had their own cutoff and k-meshes, with no correction. The electrons' responses are plain r²SCAN's. The spectrum is of independent electrons on a finer mesh, with the empty bands raised by HSE06's shift. The index is at 633 nm, from ε∞ in a finite field, with that spectrum's dispersion. A defect's absorption can pull a cell's index below √ε∞.", "check_against_measurements": {"summary": "Against measurements on deposited films, at their measured densities, this method's mean error, and its root-mean-square error in a change, were: Young's modulus 15% high and 31% (9 cases, and 4 with no value); index 31% high and 76% (10 cases, and 7 with no value); dielectric constant κ 4% low and 23% (13 cases, and 1 with no value). Over amorphous materials of all sorts, they were 1% high and 2% for 50 bond lengths, and 1% high and 13% for 53 coordination numbers. The index did no better than predicting no change. No formation energy or thermal conductivity was compared.", "properties": {"Young's modulus": {"bar": "missed, with an error in a change of 31%, against a bar of 22% and 143% for predicting no change", "least_change_taken_as_resolved": "37%"}, "dielectric constant κ": {"bar": "missed, with an error in a change of 23%, against a bar of 15% and 40% for predicting no change", "least_change_taken_as_resolved": "27%"}, "mean bond length": {"bar": "missed, with an error in a change of 2.7% among films, against a bar of 2% and 22% for predicting no change", "least_change_taken_as_resolved": "4%"}, "mean coordination number": {"bar": "missed, with an error in a change of 13% (15% among films), against a bar of 10% and 69% for predicting no change", "least_change_taken_as_resolved": "17%"}}, "failed": {"refractive index": "an error in a change of 76%, against a bar of 3.5% and 18% for predicting no change"}}, "atoms_in_the_cell": {"H": 15, "N": 39, "Si": 56}, "density_g_per_cm3": 2.37, "youngs_modulus_gpa": 142.868, "mean_coordination": 3.568, "mean_bond_length_angstrom": 1.943, "formation_energy_ev_per_atom": -0.566, "pressure_gpa": -3.703, "bulk_modulus_gpa": 79.77, "shear_modulus_gpa": 59.454, "hse06_gap_between_levels_at_gamma_ev": 1.008, "failures": ["It gave no response to a field. Its ε∞ was very uneven or far too large, as a level in the gap can make it, and is left out."], "structure_from_the_learned_potential": {"cubic_cell_side_angstrom": 11.435, "positions_angstrom": {"H": [[2.186, 0.242, 7.268], [3.929, 8.858, 4.251], [5.831, 9.196, 6.808], [4.665, 9.802, 8.541], [4.793, 0.196, 7.223], [6.004, 1.597, 9.483], [10.607, 2.235, 0.972], [8.306, 5.756, 5.322], [3.958, 10.552, 2.624], [2.215, 0.138, 4.206], [6.078, 4.932, 5.076], [4.623, 1.569, 5.257], [1.549, 1.881, 9.216], [1.739, 3.915, 0.169], [0.635, 3.994, 5.207]], "N": [[1.676, 0.911, 3.831], [3.845, 9.779, 9.139], [7.923, 3.655, 3.743], [5.931, 9.348, 10.913], [0.67, 6.198, 8.068], [10.837, 0.006, 2.356], [10.611, 2.323, 3.82], [6.57, 8.469, 2.027], [3.957, 1.704, 2.193], [10.949, 11.285, 5.273], [1.715, 1.003, 9.711], [10.728, 0.091, 10.974], [6.128, 11.421, 1.441], [3.729, 2.693, 11.124], [1.566, 1.258, 1.012], [11.316, 8.824, 6.634], [1.666, 3.414, 2.877], [1.879, 10.721, 7.114], [8.012, 1.146, 11.062], [1.144, 9.755, 9.706], [2.379, 8.111, 7.531], [4.185, 4.541, 1.952], [8.385, 1.219, 2.439], [8.851, 10.191, 6.641], [6.814, 5.923, 2.318], [7.691, 3.602, 6.688], [7.544, 3.646, 9.653], [1.191, 6.73, 5.194], [10.859, 11.308, 8.13], [8.204, 1.149, 8.161], [8.836, 4.38, 1.145], [8.755, 10.176, 9.561], [8.832, 10.174, 3.798], [8.467, 1.243, 5.246], [3.738, 11.267, 0.086], [8.515, 10.255, 0.951], [6.388, 2.963, 1.346], [10.928, 5.213, 3.256], [10.858, 8.085, 3.12]], "Si": [[2.723, 4.78, 2.702], [7.187, 1.391, 1.207], [5.444, 7.078, 2.254], [3.713, 7.02, 7.819], [7.613, 1.841, 6.638], [1.229, 6.522, 9.841], [3.722, 6.3, 10.11], [8.847, 2.195, 3.794], [10.343, 5.258, 1.571], [2.709, 1.204, 11.134], [9.005, 7.134, 7.899], [11.047, 7.638, 1.352], [0.202, 10.583, 6.722], [8.633, 4.568, 10.757], [0.211, 3.708, 3.824], [1.574, 4.446, 8.071], [4.603, 3.076, 1.275], [0.393, 6.747, 3.639], [9.14, 11.078, 2.372], [6.853, 4.29, 8.147], [7.453, 1.881, 9.608], [9.015, 11.144, 10.968], [4.723, 3.399, 7.855], [3.679, 7.665, 0.651], [3.381, 4.925, 6.741], [5.261, 1.464, 6.603], [9.3, 8.454, 3.838], [7.916, 7.337, 2.098], [11.316, 0.942, 0.95], [2.254, 1.833, 2.505], [0.364, 11.323, 9.61], [3.533, 3.885, 9.832], [0.991, 7.496, 6.76], [1.763, 6.697, 1.672], [0.619, 4.863, 11.419], [4.435, 0.128, 1.666], [9.124, 11.085, 8.132], [6.757, 9.842, 0.992], [0.173, 8.506, 10.475], [4.211, 9.767, 10.822], [7.498, 4.521, 5.202], [6.8, 6.677, 8.157], [6.213, 7.653, 10.345], [5.528, 7.749, 6.555], [11.419, 0.724, 3.869], [8.288, 6.962, 11.178], [4.523, 7.493, 4.403], [11.034, 3.16, 7.614], [2.324, 9.607, 8.388], [10.5, 5.382, 8.018], [9.375, 8.505, 9.752], [10.629, 3.872, 9.86], [9.187, 11.104, 5.231], [7.386, 4.261, 2.146], [9.593, 8.589, 6.265], [2.793, 5.956, 4.765]]}}, "structure_relaxed_by_dft": {"cubic_cell_side_angstrom": 11.435, "positions_angstrom": {"H": [[2.202, 0.223, 7.22], [3.836, 8.851, 4.318], [5.817, 9.228, 6.794], [4.651, 9.801, 8.568], [4.833, 0.199, 7.231], [6.002, 1.648, 9.47], [10.581, 2.255, 0.954], [8.329, 5.776, 5.304], [3.989, 10.524, 2.637], [2.213, 0.107, 4.156], [6.08, 4.953, 5.038], [4.664, 1.584, 5.247], [1.572, 1.846, 9.172], [1.774, 3.87, 0.173], [0.655, 3.967, 5.235]], "N": [[1.672, 0.896, 3.816], [3.818, 9.795, 9.153], [7.93, 3.667, 3.721], [5.892, 9.301, 10.916], [0.732, 6.187, 8.11], [10.822, 0.011, 2.343], [10.614, 2.315, 3.805], [6.56, 8.491, 2.033], [3.955, 1.7, 2.19], [10.933, 11.268, 5.26], [1.704, 0.99, 9.711], [10.715, 0.1, 10.965], [6.123, 11.427, 1.401], [3.726, 2.693, 11.12], [1.552, 1.272, 1.009], [11.318, 8.804, 6.615], [1.672, 3.414, 2.892], [1.867, 10.705, 7.108], [8.01, 1.151, 11.051], [1.12, 9.741, 9.713], [2.386, 8.109, 7.539], [4.19, 4.526, 1.972], [8.372, 1.212, 2.432], [8.845, 10.172, 6.635], [6.786, 5.944, 2.304], [7.693, 3.619, 6.666], [7.581, 3.671, 9.636], [1.215, 6.709, 5.2], [10.847, 11.285, 8.119], [8.195, 1.15, 8.148], [8.835, 4.431, 1.137], [8.74, 10.169, 9.552], [8.821, 10.172, 3.786], [8.464, 1.245, 5.228], [3.715, 11.263, 0.104], [8.503, 10.253, 0.936], [6.391, 2.967, 1.334], [10.964, 5.208, 3.266], [10.855, 8.09, 3.141]], "Si": [[2.739, 4.782, 2.731], [7.186, 1.395, 1.193], [5.416, 7.121, 2.282], [3.728, 7.026, 7.857], [7.608, 1.852, 6.619], [1.232, 6.529, 9.896], [3.876, 6.348, 10.164], [8.845, 2.202, 3.774], [10.389, 5.244, 1.565], [2.702, 1.204, 11.132], [9.04, 7.115, 7.904], [11.067, 7.642, 1.378], [0.193, 10.569, 6.705], [8.657, 4.61, 10.745], [0.226, 3.696, 3.848], [1.605, 4.416, 8.109], [4.601, 3.076, 1.271], [0.393, 6.75, 3.652], [9.127, 11.069, 2.358], [6.865, 4.307, 8.133], [7.461, 1.899, 9.602], [9.005, 11.146, 10.957], [4.746, 3.392, 7.87], [3.607, 7.712, 0.723], [3.407, 4.93, 6.79], [5.267, 1.478, 6.608], [9.278, 8.451, 3.829], [7.891, 7.349, 2.065], [11.301, 0.962, 0.94], [2.254, 1.839, 2.502], [0.347, 11.315, 9.602], [3.527, 3.902, 9.83], [1.009, 7.482, 6.764], [1.769, 6.697, 1.682], [0.664, 4.825, 0.009], [4.437, 0.123, 1.676], [9.111, 11.079, 8.119], [6.745, 9.834, 0.968], [0.14, 8.508, 10.515], [4.178, 9.763, 10.836], [7.505, 4.544, 5.178], [6.824, 6.693, 8.12], [6.13, 7.581, 10.303], [5.522, 7.778, 6.556], [11.416, 0.71, 3.861], [8.207, 6.975, 11.152], [4.491, 7.508, 4.435], [11.046, 3.16, 7.628], [2.309, 9.602, 8.393], [10.544, 5.378, 8.018], [9.366, 8.499, 9.76], [10.657, 3.869, 9.879], [9.169, 11.096, 5.225], [7.37, 4.282, 2.131], [9.592, 8.571, 6.263], [2.819, 5.912, 4.805]]}}, "run_times": ["melt and quenches on learned NEPs in LAMMPS, and an anneal on PET-MAD-S 1.6, 6 runs (110 to 111 atoms): 6,051 to 6,250 s each on 4 vCPUs (AMD EPYC).", "r²SCAN+rVV10 relaxation in VASP, 6 runs (110 to 111 atoms): 471 to 884 s each on 16 vCPUs (AMD EPYC).", "r²SCAN response to a field in VASP, 4 runs (110 to 111 atoms): 1,207 to 2,341 s each on 16 vCPUs (AMD EPYC).", "r²SCAN response to a field in VASP (again, by damped steps, as the Born charges had missed their sum rule), 2 runs (110 to 111 atoms): 1,785 to 3,647 s each on 16 vCPUs (AMD EPYC, Intel Xeon).", "r²SCAN+rVV10 force constants in VASP, 4 runs (110 to 111 atoms): 450 to 1,320 s each on 16 vCPUs (AMD EPYC, Intel Xeon).", "r²SCAN+rVV10 elastic constants in VASP, 6 runs (110 to 111 atoms): 716 to 1,687 s each on 16 vCPUs (AMD EPYC, Intel Xeon).", "HSE06 levels in VASP, 4 runs (110 to 111 atoms): 104 to 165 s each on 16 vCPUs (AMD EPYC).", "r²SCAN optical spectrum in VASP, 4 runs (110 to 111 atoms): 524 to 802 s each on 16 vCPUs (AMD EPYC)."]}